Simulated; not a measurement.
{"formula": "La2Ti2O7", "space_group": "P2_1", "property": "the gap in a hybrid whose share of exact exchange follows the crystal's screening", "method": {"name": "a dielectric-dependent hybrid, starting from the crystal as relaxed in r²SCAN", "program": "dft", "run_in": "DD-r²SCANH with spin–orbit coupling", "in_general": "DD-r²SCANH is r²SCAN with a share 1/ε∞ of exact exchange at every range. Elements beyond Ni bring spin–orbit coupling, except beside some lanthanides. Zero-point motion, narrowing wide gaps by up to 1 eV, is omitted. Allowing for both, over 39 solids (Riemelmoser et al., 2026, Nat. Commun. 17, 8323) its mean error was 0.1 eV for gaps under 4.5 eV and 0.4 above. HSE06 rivals it only below 2 eV. The DFT code gives the permittivity and the levels, and our own scripts find the band edges among them.", "caveats": ["This hybrid has no fitted number, but its authors chose r²SCAN as its base by agreement with measured band gaps, and this crystal may have been among those compared."]}, "notes": ["The DFT code calculated the crystal as relaxed in r²SCAN, with no atom moved, in the dielectric-dependent hybrid DD-r²SCANH, which here is r²SCAN with 19.4% exact exchange at every range."], "structure": {"cell": {"a": 7.784, "b": 5.564, "c": 13.078, "beta": 98.57}, "sites": [["La", "2a", 0.1474, 0, 0.0819], ["La", "2a", 0.2267, 0.5906, 0.4026], ["La", "2a", 0.2792, 0.0963, 0.6148], ["La", "2a", 0.3505, 0.5429, 0.8894], ["Ti", "2a", 0.0318, 0.5845, 0.6193], ["Ti", "2a", 0.0775, 0.0533, 0.8225], ["Ti", "2a", 0.4168, 0.5491, 0.1741], ["Ti", "2a", 0.4726, 0.0858, 0.379], ["O", "2a", 0.0334, 0.3308, 0.5178], ["O", "2a", 0.0297, 0.8959, 0.686], ["O", "2a", 0.0864, 0.7929, 0.9076], ["O", "2a", 0.1033, 0.3861, 0.7266], ["O", "2a", 0.1216, 0.2734, 0.9303], ["O", "2a", 0.1741, 0.6319, 0.1952], ["O", "2a", 0.2233, 0.0508, 0.3924], ["O", "2a", 0.2733, 0.6612, 0.5932], ["O", "2a", 0.3274, 0.0217, 0.8084], ["O", "2a", 0.3834, 0.2782, 0.1028], ["O", "2a", 0.4033, 0.7633, 0.0611], ["O", "2a", 0.4381, 0.4001, 0.3154], ["O", "2a", 0.476, 0.3302, 0.5197], ["O", "2a", 0.4897, 0.8919, 0.2704]], "relaxed_in": "r²SCAN", "starting_structure": "a measured one from the Crystallography Open Database"}, "values": {"band_gap_by_DD-r²SCANH_in_eV": 5.03, "excess_of_the_least_direct_gap_over_the_band_gap_by_DD-r²SCANH_in_eV": 0.01, "electronic_permittivity_by_r²SCAN": 5.17}, "notes_on_the_results": {"notes": ["That share is the inverse of the electronic permittivity, which by perturbation theory in r²SCAN is 5.17, the mean of the principal values 4.87, 5.27 and 5.36.", "Band gap in DD-r²SCANH, with spin–orbit coupling: 5.03 eV, indirect, from a point near k = (0, 0.18, 0) to Γ. At their nearest, the two edges' k-points lie 0.20 Å⁻¹ apart. The least direct gap is 5.04 eV, at Γ. Without the coupling the band gap is the same. The change that the coupling makes was found on a coarser k-mesh. Here k is in the reciprocal axes of the conventional cell."]}, "run_times": {"this_calculation": ["r²SCAN DFPT permittivity and Born charges with their ground state (44 atoms, 18 k-points, further k-points of its own for the field's response): 51 s on 16 vCPUs (AMD EPYC).", "r²SCAN-based global hybrid single point with band energies, 2 runs (44 atoms): 6.5 min (12 k-points, bands at 7 k-points) and 11 min (9 k-points, bands at 8 k-points) on 16 vCPUs.", "r²SCAN+SOC single point with band energies (44 atoms, 12 k-points, with a search for the band edges over many further k-points): 65 s on 16 vCPUs (AMD EPYC).", "r²SCAN-based global hybrid+SOC single point with band energies (44 atoms, 9 k-points, bands at 1 k-point): 31 min on 8 vCPUs (AMD EPYC).", "Together these used 9.4 vCPU-hours."]}}